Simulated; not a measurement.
{"formula": "Cs2Sn2Ge2O7", "space_group": "P-3m1", "property": "refractive index and optical absorption", "method": {"name": "r²SCAN by independent particles, moved to HSE06's gap, without excitons, local fields, phonons or spin–orbit coupling", "program": "dft", "known_error": "In our tests on 54 crystals with direct gaps over 1.2 eV, it missed the refractive index measured below the gap by 3% on average, while Abbe numbers were about a quarter too high, and absorption near the edge was often only half the measured."}, "notes": ["The onsets share the error of HSE06's gap. In our tests on 31 oxides and halides of Zn, Cd, Ga, In, Ge, Sn or Sb, HSE06's gap was nearly always narrower than the measured one, by 0.55 eV on average.", "Coordinates of k are in the reciprocal axes of the conventional cell.", "The remaining notes are on the crystal's structure and ground state.", "The gap in r²SCAN is typically 20 to 30% too narrow, by our tests."], "structure": {"cell": {"a": 5.809, "c": 8.692}, "sites": [["Cs", "2d", "1/3", "2/3", 0.4029], ["Sn", "2d", "1/3", "2/3", 0.8761], ["Ge", "2c", 0, 0, 0.2014], ["O", "1a", 0, 0, 0], ["O", "6i", 0.1649, 0.8351, 0.7335]], "relaxed_in": "r²SCAN", "starting_structure": "a guess, made by putting other elements into another crystal's structure, and relaxing or resizing it with learned potentials"}, "values": {"refractive_index_at_long_wavelengths": 1.89, "electronic_permittivity": 3.56, "refractive_index_at_589_nm": 1.95, "refractive_index_at_589_nm_by_polarisation": {"across c": 1.99, "along c": 1.87}, "birefringence_at_long_wavelengths": 0.084, "birefringence_at_589_nm": 0.114, "abbe_number": 18, "onset_of_direct_absorption_at_1_per_μm_eV": 4.12, "onset_above_band_gap_eV": 0.43, "onset_of_direct_absorption_at_10_per_μm_eV": 4.17, "direct_absorption_at_589_nm_per_μm": 0, "efficiency_of_an_ideal_solar_cell_0.5_μm_thick_by_direct_absorption_percent": 0.0}, "ground_state": {"method": "r²SCAN", "program": "dft", "energy_above_hull_meV_per_atom": 0, "magnetic_order": "none"}, "notes_on_the_results": {"notes": ["Every transition is moved up by 0.60 eV, which makes the least direct gap 4.12 eV, as in HSE06. The band gap in HSE06 is 3.68 eV, and without phonons nothing is absorbed between the two.", "The transition across r²SCAN's least direct gap, at a point near k = (0.31, 0.31, 0), is allowed: its Kane energy 2|p|²/m is 1.57 eV, as a mean over polarisations (2.4 across c and 0.00 along c). Another strong transition lies only 0.11 eV higher, and isn't counted.", "Some polarisation reaches 1 per μm at 4.12 eV, and at 4.25 eV all of them do, a spread of 0.13 eV. By axis, it is first reached at 4.12 eV across c and 4.25 eV along c.", "Up to 11 eV, the mean ε₂, smoothed by 0.1 eV, has peaks of 4.6 at 4.4 eV, 3.6 at 6.3 eV, 2.7 at 7.9 eV and 2.4 at 9.5 eV."]}, "run_times": {"this_property": ["HSE06 single point with band energies (13 atoms, 36 k-points, bands at 7 k-points): 13 s on 16 vCPUs (AMD EPYC).", "r²SCAN single point with independent-particle optics (13 atoms, 100 k-points, 108 bands, k·p interpolation between the k-points): 28 s on 4 vCPUs (AMD EPYC).", "r²SCAN single point with independent-particle optics (13 atoms, 100 k-points, 1 k-point for the optics, 27 empty bands): 24 s on 4 vCPUs (Intel Xeon).", "Together these used 6.9 vCPU-minutes."]}}